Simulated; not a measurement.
{"formula": "BaMn2O4(O2)2", "space_group": "Fddd", "property": "effective masses", "method": {"name": "r²SCAN without spin–orbit coupling or phonons, as the bare bands' conductivity masses, averaged over each edge's carriers at 300 K", "program": "The DFT code and BoltzTraP2 26.3.1", "known_error": "We have no test on magnets or on bands as narrow as its electrons' and holes', whose masses depend strongly on the functional, and whose real carriers often hop as small polarons."}, "notes": ["A carrier's mass is the harmonic mean over directions.", "The distance to the next band is the least at one k-point, among the states within 0.1 eV of the edge.", "The masses are averaged over magnetic domains.", "The moments are held in their order, which a real crystal may have lost at 300 K. Another order, even of nearly the same energy, can halve or double a heavy mass.", "The remaining notes are on the crystal's structure and ground state.", "r²SCAN can choose the wrong magnetic order, or give one to a crystal that really has none."], "caution": "Some of these results are doubtful; see the notes after them.", "values": {"electron_mass_mₑ": 6.8, "electron_masses_by_direction_mₑ": {"along a": 3.4, "along c": 13, "along b": 14}, "electron_density_of_states_mass_mₑ": 5.3, "effective_density_of_conduction_states_at_300_K_per_cm3": 3e+20, "distance_to_the_next_conduction_band_of_its_spin_eV": 0.0, "hole_mass_mₑ": 3.5, "hole_masses_by_direction_mₑ": {"along a": 1.6, "along b": 7.5, "along c": 7.8}, "hole_density_of_states_mass_mₑ": 5.3, "effective_density_of_valence_states_at_300_K_per_cm3": 3e+20, "distance_to_the_next_valence_band_of_its_spin_eV": 0.0}, "structure": {"origin_choice": 2, "cell": {"a": 5.327, "b": 14.167, "c": 15.655}, "sites": [["Ba", "8a", 0.125, 0.125, 0.125], ["Mn", "16f", 0.125, 0.379, 0.125], ["O", "32h", 0.0021, 0.1215, 0.4916], ["O", "32h", 0.1189, 0.0387, 0.8998]], "relaxed_in": "r²SCAN", "starting_structure": "a calculated one from the Open Quantum Materials Database"}, "ground_state": {"method": "r²SCAN", "program": "dft", "energy_above_hull_meV_per_atom": 161, "magnetic_order": "antiferromagnetic"}, "notes_on_the_results": {"notes": ["The gap of these bands, 0.84 eV, is well under HSE06's, 2.28, but HSE06 can overstate the gaps of such compounds, so either may be the nearer.", "The magnetic cell is twice as large as the crystal's primitive cell. That folds the bands, so the next band can be the same one, brought from another wavevector.", "The remaining notes are on the crystal's structure and ground state.", "Another structure of this formula, one from the Materials Project in space group Fddd too but with its atoms arranged differently, lies 34 meV per atom below the crystal.", "In its magnetic order, a distortion strains the crystal by up to 0.2% and shifts atoms by up to 0.07 Å, which is averaged out in the structure that is given.", "Without a U, the gap in r²SCAN of a compound with moments on an open d shell can be several times too narrow."]}, "run_times": {"this_property": ["r²SCAN single point with band energies, 7 runs (44 atoms, 72 k-points, spin-polarised): from 55 s (bands at 30 k-points) to 3.7 min (bands at 160 k-points) on 16 vCPUs (AMD EPYC), summing to 15 min.", "BoltzTraP2, band interpolation and Boltzmann transport (44 atoms, 34 bands, 372 irreducible k-points): 7 s on 4 vCPUs (Intel Xeon).", "Together these used 4.1 vCPU-hours."]}}